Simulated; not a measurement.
{"material": "amorphous SiO₂/largely crystalline HfO₂ with an oxide layer of Cs, at 3.6×10¹⁴ cations/cm²", "family": "thinner and thicker dipole layers between amorphous silica and largely crystalline hafnia", "design": {"dopant": "Cs", "codopant": null, "share": 50, "cations": 4}, "added_cations_1e14_per_cm2": {"Cs": 3.63}, "method": "Learned potentials made this structure. NEP89 quenched the two films, and PET-MAD relaxed them, and then, with every mass set to 25 u, melted the middle of the stack at 5000 K, held it at 3200 K for 4.5 ps, cooled it to 1400 K in 9 ps and then to 100 K, and relaxed it. r²SCAN at 500 eV (PAW, Γ point, dipole correction) then relaxed it for up to 12 steps, towards 0.12 eV/Å. Atoms tagged 0 stayed where the potentials put them, and those tagged 2 moved as one body. The undoped stacks' and crystalline oxides' values were calculated beforehand in the DFT code, with the same PAW files. A threshold shift is the vacuum step of a blank, which is the same stack with a layer of HfO₂, less this stack's. The blank's layer has as many cations as this one. What HSE06 adds to the blank is taken from a blank with eight. No cell was tested for whether bonds still join the silica to the hafnia.", "check_against_measurements": "At this dose the method failed its check. With La, Al and Y, mean shifts from the blank were 0.165 V off, where predicting no shift gives 0.166, though the three came out in the measured order. From the stack with no layer, which wasn't the check's zero, they were 0.05 V off. The measured values were interpolated or scaled from other doses, and the other elements and quantities are unchecked at this one. No measured shift was compared for Cs.", "limits": "There is no silicon channel, gate metal or fixed charge, and the layer was put at the interface by hand. The potentials have no explicit long-range electrostatics. PET-MAD's energies favour large dipoles more than r²SCAN's do, so it probably exaggerates differences between layers. The slab's free faces can set its gap. The melt's height is fixed by an assumed volume for each oxide, which the added thickness mostly repeats.", "note": "This is one small glass. Its step scatters from glass to glass by 0.6 to 1.2 V, depending on the layer, so only the mean of many is a prediction. A state's shares are as the DFT code divides it among the atoms, and another division would give other shares.", "zero_of_the_shifts": "The blank only adds HfO₂ to HfO₂, which should shift nothing, yet its vacuum step lies 0.21 ± 0.05 V from that of the stack with no layer, for an unknown cause. So the zero of these shifts is unsure by about that much, and those from the blank were mostly more negative than the measured ones.", "threshold_shift_of_all_cells_V": {"mean": -1.535, "standard_error": 0.116, "cells": 126, "mean_from_the_stack_with_no_layer": -1.317}, "r2SCAN": {"vacuum_step_hafnia_less_silica_eV": 0.78, "slab_gap_eV": 3.534, "highest_filled_state_shares": {"O": 0.95, "Si": 0.0, "Hf": 0.04, "Cs": 0.0}, "lowest_empty_state_shares": {"O": 0.68, "Si": 0.24, "Hf": 0.02, "Cs": 0.06}, "threshold_shift_V": -2.171, "largest_force_left_eV_per_angstrom": 1.095, "dopants": {"Cs": {"effective_coordination_number": 7.39, "oxygen_bond_angstrom": 3.118, "share_of_its_oxygens_on_Si": 0.7, "share_of_its_oxygens_on_Hf": 0.37}}, "Si_O_Si_bridges": 46, "oxygens_on_one_Si": 4, "O_O_bonds": 0}, "structure_from_the_learned_potentials": {"cell_angstrom": [10.5, 10.5, 29.0], "elements": "O O O O O O O O O O Si O O Si O Si O Si Si Si O O Si O Si Si O O O O O O O O O Si Si Si Si O O O O Si Si Si Si O O O O O O Si O Si Si Si O Si Si O O O Si O O O O O O O O O Hf O O Hf O O O O Hf Hf O Hf Hf O O O O O O O Hf Hf Hf O O O Hf O O O O Hf O O O O O Hf Hf O O O O Hf O O O Hf Hf O O Hf Hf O O O Hf O Hf O O Hf Hf O Hf O Hf O O O Cs O Cs Cs O Cs", "tags": "111111010110011001101100110001111110100000001100101011010100010101000000212212122222111121121111122112211112221212222211212122112222211111212211111111", "positions_angstrom": [[2.035, 4.816, 12.378], [4.216, 6.48, 12.927], [9.598, 10.167, 11.13], [1.431, 0.392, 10.094], [10.137, 4.673, 11.283], [0.124, 3.289, 13.808], [4.453, 9.65, 7.03], [9.557, 0.838, 13.536], [8.537, 1.467, 6.581], [8.734, 6.837, 11.194], [3.617, 5.19, 12.015], [7.376, 3.233, 5.268], [0.946, 4.693, 7.27], [4.001, 2.4, 12.584], [5.67, 10.367, 10.67], [6.876, 3.673, 9.191], [5.668, 2.308, 6.793], [5.832, 10.428, 12.263], [1.82, 1.946, 10.454], [7.638, 4.477, 6.309], [7.635, 4.61, 10.266], [6.944, 2.116, 9.73], [7.037, 1.801, 6.053], [3.736, 7.984, 9.089], [0.037, 1.694, 14.572], [10.432, 10.318, 9.776], [4.227, 7.091, 6.682], [0.634, 2.072, 6.861], [2.06, 8.692, 7.163], [9.137, 8.628, 13.119], [5.231, 1.315, 12.785], [3.706, 5.774, 10.48], [7.375, 10.424, 12.625], [0.801, 2.446, 11.58], [9.344, 6.047, 13.706], [10.15, 5.696, 7.294], [8.561, 7.087, 12.857], [1.544, 3.213, 7.599], [5.978, 0.838, 9.44], [6.539, 0.26, 5.676], [0.088, 8.867, 8.995], [5.784, 6.479, 8.658], [7.687, 3.846, 7.807], [4.573, 2.698, 7.919], [5.485, 7.505, 12.555], [4.698, 6.877, 9.784], [0.469, 8.68, 7.413], [9.09, 5.178, 6.168], [5.604, 7.486, 10.953], [5.279, 3.87, 8.834], [5.122, 9.076, 12.916], [10.352, 9.984, 6.638], [3.273, 1.995, 11.146], [8.956, 10.168, 12.638], [9.738, 0.863, 8.768], [0.606, 3.856, 12.34], [5.798, 6.813, 7.051], [9.041, 5.47, 10.363], [4.536, 1.378, 8.875], [9.944, 0.983, 7.168], [3.575, 8.362, 7.5], [6.906, 7.093, 13.182], [6.461, 5.6, 6.222], [1.329, 0.891, 14.874], [6.073, 9.755, 6.893], [3.218, 2.462, 13.909], [9.519, 5.755, 8.787], [6.605, 8.215, 6.741], [3.15, 3.108, 7.258], [6.627, 10.364, 8.308], [1.504, 2.949, 9.187], [10.481, 7.232, 6.896], [4.579, 1.521, 21.915], [1.074, 5.442, 18.118], [1.077, 8.242, 23.304], [1.074, 9.496, 21.721], [8.066, 5.437, 18.074], [6.326, 5.658, 22.204], [7.866, 2.693, 17.932], [1.079, 6.77, 21.916], [6.325, 4.283, 23.674], [8.073, 9.498, 21.721], [9.826, 5.659, 22.204], [4.579, 2.99, 23.306], [4.551, 5.434, 18.094], [1.062, 4.002, 19.544], [9.805, 1.528, 17.958], [9.814, 5.397, 20.049], [8.076, 6.773, 21.914], [1.066, 7.885, 18.041], [2.83, 2.897, 19.911], [1.08, 4.245, 21.724], [9.823, 8.129, 19.892], [6.331, 0.171, 20.048], [2.813, 6.737, 18.521], [1.02, 9.354, 19.563], [2.81, 1.468, 18.489], [2.828, 1.843, 23.732], [2.826, 4.284, 23.682], [9.721, 1.966, 15.987], [8.059, 4.008, 19.52], [9.822, 1.844, 23.731], [2.828, 7.094, 23.732], [6.317, 5.429, 20.037], [9.819, 0.146, 19.996], [6.329, 6.73, 18.486], [1.091, 0.219, 18.072], [6.326, 9.534, 23.68], [8.077, 1.526, 21.906], [4.577, 6.773, 21.913], [2.816, 0.171, 20.058], [9.824, 0.408, 22.205], [4.565, 4.034, 19.573], [6.325, 7.092, 23.731], [9.826, 7.094, 23.73], [4.583, 9.497, 21.719], [4.574, 4.246, 21.723], [2.826, 0.408, 22.204], [2.821, 8.175, 19.883], [9.807, 2.901, 19.539], [1.076, 1.521, 21.921], [4.576, 9.287, 19.575], [4.578, 8.242, 23.304], [4.56, 7.879, 18.014], [2.827, 9.535, 23.673], [8.077, 2.992, 23.3], [6.306, 1.467, 18.475], [6.296, 2.899, 19.9], [8.077, 4.25, 21.718], [6.331, 1.841, 23.729], [8.076, 8.243, 23.305], [9.825, 4.286, 23.675], [6.329, 0.406, 22.203], [2.831, 5.424, 20.059], [8.086, 7.884, 18.045], [9.818, 6.716, 18.5], [8.122, 9.355, 19.556], [4.561, 0.168, 18.092], [1.077, 2.994, 23.308], [1.247, 2.696, 17.947], [2.828, 5.656, 22.209], [9.822, 9.535, 23.676], [8.044, 0.22, 18.054], [4.552, 2.629, 18.014], [1.376, 7.952, 12.019], [4.602, 3.931, 12.219], [2.438, 4.317, 15.637], [7.717, 3.982, 14.831], [6.326, 8.169, 19.857], [3.568, 10.121, 15.282]]}, "structure_after_r2SCAN": {"cell_angstrom": [10.5, 10.5, 29.0], "elements": "O O O O O O O O O O Si O O Si O Si O Si Si Si O O Si O Si Si O O O O O O O O O Si Si Si Si O O O O Si Si Si Si O O O O O O Si O Si Si Si O Si Si O O O Si O O O O O O O O O Hf O O Hf O O O O Hf Hf O Hf Hf O O O O O O O Hf Hf Hf O O O Hf O O O O Hf O O O O O Hf Hf O O O O Hf O O O Hf Hf O O Hf Hf O O O Hf O Hf O O Hf Hf O Hf O Hf O O O Cs O Cs Cs O Cs", "tags": "111111010110011001101100110001111110100000001100101011010100010101000000212212122222111121121111122112211112221212222211212122112222211111212211111111", "positions_angstrom": [[1.986, 4.849, 12.281], [4.192, 6.519, 12.894], [9.56, 10.206, 11.128], [1.415, 0.39, 10.109], [10.132, 4.741, 11.192], [-0.16, 3.43, 13.648], [4.453, 9.65, 7.03], [9.818, 0.78, 13.59], [8.537, 1.467, 6.581], [8.683, 6.894, 11.138], [3.588, 5.21, 11.993], [7.376, 3.233, 5.268], [0.946, 4.693, 7.27], [3.935, 2.464, 12.585], [5.739, 10.431, 10.729], [6.876, 3.673, 9.191], [5.668, 2.308, 6.793], [5.86, 10.525, 12.334], [1.794, 1.951, 10.458], [7.638, 4.477, 6.309], [7.602, 4.638, 10.262], [6.952, 2.119, 9.709], [7.037, 1.801, 6.053], [3.736, 7.984, 9.089], [-0.363, 2.078, 14.685], [10.414, 10.325, 9.788], [4.227, 7.091, 6.682], [0.634, 2.072, 6.861], [2.06, 8.692, 7.163], [9.063, 8.693, 13.084], [5.119, 1.351, 12.842], [3.708, 5.786, 10.456], [7.408, 10.667, 12.709], [0.757, 2.47, 11.555], [9.373, 6.139, 13.628], [10.15, 5.696, 7.294], [8.529, 7.15, 12.814], [1.544, 3.213, 7.599], [5.978, 0.838, 9.44], [6.539, 0.26, 5.676], [0.088, 8.867, 8.995], [5.784, 6.479, 8.658], [7.687, 3.846, 7.807], [4.573, 2.698, 7.919], [5.461, 7.566, 12.544], [4.702, 6.889, 9.782], [0.469, 8.68, 7.413], [9.09, 5.178, 6.168], [5.572, 7.551, 10.942], [5.279, 3.87, 8.834], [5.178, 9.139, 12.946], [10.352, 9.984, 6.638], [3.243, 2.007, 11.142], [8.974, 10.258, 12.674], [9.738, 0.863, 8.768], [0.531, 3.896, 12.262], [5.798, 6.813, 7.051], [8.994, 5.513, 10.338], [4.536, 1.378, 8.875], [9.944, 0.983, 7.168], [3.575, 8.362, 7.5], [6.881, 7.115, 13.139], [6.461, 5.6, 6.222], [1.001, 1.803, 15.494], [6.073, 9.755, 6.893], [3.05, 2.635, 13.828], [9.519, 5.755, 8.787], [6.605, 8.215, 6.741], [3.15, 3.108, 7.258], [6.627, 10.364, 8.308], [1.504, 2.949, 9.187], [10.481, 7.232, 6.896], [3.237, 2.297, 21.351], [-0.221, 6.16, 17.547], [-0.265, 9.018, 22.741], [-0.268, 10.272, 21.157], [6.732, 6.151, 17.491], [4.984, 6.434, 21.64], [6.651, 3.382, 17.395], [-0.263, 7.547, 21.353], [4.983, 5.059, 23.11], [6.731, 10.274, 21.158], [8.484, 6.436, 21.64], [3.236, 3.767, 22.742], [3.233, 6.161, 17.555], [-0.254, 4.736, 18.998], [8.492, 2.187, 17.655], [8.473, 6.174, 19.472], [6.734, 7.55, 21.35], [-0.251, 8.606, 17.5], [1.508, 3.638, 19.229], [-0.262, 5.021, 21.161], [8.473, 8.882, 19.309], [4.966, 0.932, 19.493], [1.474, 7.464, 17.989], [-0.296, 10.043, 19.047], [1.441, 2.147, 17.739], [1.486, 2.619, 23.168], [1.484, 5.06, 23.119], [8.807, 2.242, 15.565], [6.745, 4.757, 18.98], [8.48, 2.62, 23.168], [1.486, 7.871, 23.168], [5.006, 6.181, 19.486], [8.432, 0.917, 19.443], [5.0, 7.458, 17.944], [-0.294, 0.9, 17.626], [4.984, 10.311, 23.116], [6.735, 2.302, 21.342], [3.235, 7.549, 21.349], [1.525, 0.927, 19.446], [8.482, 1.184, 21.641], [3.232, 4.738, 19.017], [4.983, 7.868, 23.167], [8.484, 7.87, 23.166], [3.241, 10.273, 21.156], [3.232, 5.022, 21.159], [1.484, 1.185, 21.64], [1.494, 8.906, 19.35], [8.471, 3.651, 19.149], [-0.266, 2.297, 21.357], [3.228, 10.057, 19.018], [3.236, 9.018, 22.74], [3.22, 8.607, 17.455], [1.485, 10.311, 23.109], [6.734, 3.768, 22.737], [4.979, 2.201, 17.904], [4.991, 3.648, 19.312], [6.735, 5.026, 21.155], [4.989, 2.617, 23.165], [6.734, 9.019, 22.742], [8.483, 5.062, 23.112], [4.987, 1.182, 21.64], [1.496, 6.164, 19.514], [6.737, 8.599, 17.479], [8.491, 7.453, 17.915], [6.752, 10.072, 18.998], [3.281, 0.871, 17.482], [-0.266, 3.77, 22.745], [-0.208, 3.405, 17.46], [1.485, 6.432, 21.645], [8.48, 10.312, 23.113], [6.658, 0.908, 17.498], [3.27, 3.358, 17.438], [1.247, 7.786, 11.734], [4.579, 3.955, 12.17], [1.7, 4.894, 15.32], [7.048, 4.36, 14.618], [4.978, 8.917, 19.299], [2.779, 10.29, 14.871]]}, "run_times": ["melt and quench of 2 cells with the learned potential PET-MAD, 64 runs (150 atoms): 2,106 to 4,467 s each on 4 vCPUs (AMD EPYC, Intel Xeon).", "r²SCAN relaxation, 127 runs (150 atoms): 109 to 1,030 s each on 16 vCPUs (AMD EPYC, Intel Xeon).", "HSE06 single point, 4 runs (150 atoms): 405 to 669 s each on 16 vCPUs (AMD EPYC, Intel Xeon)."]}